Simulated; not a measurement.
{"formula": "Ca4YSe5", "space_group": "I4/m", "property": "relaxed structure and formation energy", "method": {"name": "r²SCAN+rVV10", "program": "dft"}, "notes": ["A learned potential took the relaxation's first steps, and DFT finished it. No distortion of lower symmetry was looked for, except any that an order of spins or orbitals brings, so the crystal may be unstable against one.", "The hull is built from a list of measured and predicted phases of these elements, in the same method. Most of those were relaxed by a learned potential and then loosely by DFT, which in a few left the potential's cell as it was.", "In our tests the cohesive energies of 22 transition metals missed by 0.4 eV per atom on average, and a compound carries its elements' errors in proportion.", "The states at the Fermi level are averaged over about 0.1 eV.", "A label such as Se1 counts that element's sites, in the structure's order.", "The formation energy is relative to fcc Ca, hcp Y (ferromagnetic in r²SCAN+rVV10, unlike the real metal; the moments lower that metal by about 40 meV per Y atom) and trigonal Se."], "structure": {"cell": {"a": 9.261, "c": 5.849}, "sites": [["Ca", "8h", 0.1994, 0.4012, 0], ["Y", "2a", 0, 0, 0], ["Se", "2b", 0, 0, 0.5], ["Se", "8h", 0.099, 0.704, 0]], "relaxed_in": "r²SCAN+rVV10", "before_relaxation": {"source": "a calculated one from the Alexandria database", "space_group": "I4/m", "cell": {"a": 9.345, "c": 5.902}, "sites": [["Ca", "8h", 0.1994, 0.4011, 0], ["Y", "2a", 0, 0, 0], ["Se", "2b", 0, 0, 0.5], ["Se", "8h", 0.0988, 0.7045, 0]]}}, "values": {"formation_energy_eV_per_atom": -2.263, "energy_above_hull_meV_per_atom": 16, "cohesive_energy_eV_per_atom": 4.93, "band_gap_eV": 0.0, "states_at_fermi_level_per_eV_per_atom": 0.25, "unenhanced_sommerfeld_coefficient_mJ_per_K2_per_mol_of_atoms": 0.58, "density_g_per_cm3": 4.26, "volume_Å3_per_atom": 25.08, "magnetic_order": "none", "dimensions_of_bonding": 3, "is_polar": false, "nearest_neighbours_Å": {"Y–Se": 2.89, "Ca–Se": 2.92}, "neighbours": {"Ca": "6 Se at 2.92 to 2.95 Å [CaSe₆ octahedron]", "Y": "6 Se (4 at 2.89 and 2 at 2.92 Å) [YSe₆ octahedron]", "Se1": "2 Y at 2.92 Å and 4 Ca at 2.93 Å", "Se2": "1 Y at 2.89 Å and 5 Ca at 2.92 to 2.95 Å"}, "lowest_mixture_of_other_formulas": [{"formula": "CaSe", "space_group": "Fm-3m", "share_of_atoms": 0.7, "formation_energy_eV_per_atom": -2.337, "structure_is_from": "the Materials Project"}, {"formula": "CaY2Se3", "space_group": "P-3m1", "share_of_atoms": 0.3, "formation_energy_eV_per_atom": -2.143, "structure_is_from": "OQMD"}], "energy_above_that_mixture_meV_per_atom": 16}, "notes_on_the_results": {"notes": ["Through its 6 Se, Ca shares edges with 9 Ca and 3 Y, and corners with 5 Ca (Ca–Se–Ca 178 to 180°) and 1 Y. Through its 6 Se, Y shares edges with 12 Ca, and corners with 4 Ca and 2 Y (Y–Se–Y 180°).", "Another structure of this formula, one from Alexandria in space group I4/mmm, lies 7 meV per atom below the crystal. That structure has a formation energy of −2.269 eV per atom and 25.2 Å³ per atom, and is listed with 10 atoms in its primitive cell. On its own mesh of k-points, that structure's gap is zero in r²SCAN+rVV10.", "No lower state came from starting with parallel or opposed spins."], "on_the_method": {"known_error": "On compounds with a large volume per atom in our tests, it missed measured formation enthalpies by 0.06 eV per atom and volumes by 1.7% on average. Its competing phases and elements may have used any of our builds. Put on one zero, their energies agreed within 0.13 meV per atom in nine of ten, but about one magnetic run in fifty ended in another state."}}, "run_times": {"relaxation_and_ground_state": ["The learned potential PET-MAD, first guess at the structure, which DFT may not use (10 atoms): 11 s on 4 vCPUs (AMD EPYC).", "r²SCAN+rVV10 single point, 3 runs (10 atoms): from 10 s (192 k-points, light settings) to 12 s (32 k-points, spin-polarised) on 4 vCPUs (AMD EPYC), summing to 33 s.", "r²SCAN+rVV10 single point, 7 runs: from 6 s (10 atoms, 360 k-points) to 18 s (20 atoms, 96 k-points, spin-polarised, light settings) on 16 vCPUs (AMD EPYC), summing to 72 s.", "r²SCAN+rVV10 relaxation (10 atoms, 160 k-points, 4 steps): 12 s on 16 vCPUs (AMD EPYC).", "r²SCAN+rVV10 single point with band energies (10 atoms, 180 k-points, bands at 125 k-points): 14 s on 16 vCPUs (AMD EPYC).", "Together these used 29 vCPU-minutes."]}}